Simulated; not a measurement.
{"formula": "CoAsP", "space_group": "P2_1", "property": "relaxed structure and formation energy", "method": {"name": "r²SCAN", "program": "dft", "known_error": "On compounds other than oxides and halides in our tests, it missed measured formation enthalpies by 0.06 eV per atom and volumes by 1.6% on average. Its competing phases and elements may have used any of our builds. Put on one zero, their energies agreed within 0.13 meV per atom in nine of ten, but about one magnetic run in fifty ended in another state."}, "notes": ["A learned potential took the relaxation's first steps, and DFT finished it. No distortion of lower symmetry was looked for, except any that an order of spins or orbitals brings, so the crystal may be unstable against one.", "The hull is built from a list of measured and predicted phases of these elements, in the same method. Most of those were relaxed by a learned potential and then loosely by DFT, which in a few left the potential's cell as it was.", "In our tests the cohesive energies of 22 transition metals missed by 0.4 eV per atom on average, and a compound carries its elements' errors in proportion.", "A label such as Co1 counts that element's sites, in the structure's order.", "r²SCAN puts the magnetic metals Cr, Fe and Co too low in energy beside many of their compounds, so one that has been made can seem unstable, most of all where that element is among its competing phases. In our tests, the formation energies of CoSb, Co₂P, Zr₂Co, HfCo₂, FeGe, FeSi and Cr₃Si lay about 0.1 to 0.2 eV per atom above measured ones, but those of Pt's alloys with Cr or Fe (CrPt₃, FePt, FePt₃ and Fe₃Pt) lay about as far below."], "caution": "Some of these results are doubtful; see the notes after them.", "structure": {"cell": {"a": 5.711, "b": 5.685, "c": 5.768, "beta": 115.26}, "sites": [["Co", "2a", 0.2199, 0, 0.4739], ["Co", "2a", 0.2375, 0.5028, 0.9556], ["As", "2a", 0.1601, 0.8756, 0.0712], ["As", "2a", 0.342, 0.3761, 0.3869], ["P", "2a", 0.1568, 0.6385, 0.5752], ["P", "2a", 0.3467, 0.1347, 0.8811]], "relaxed_in": "r²SCAN", "before_relaxation": {"source": "a calculated one from the Alexandria database", "space_group": "P2_1", "cell": {"a": 5.744, "b": 5.716, "c": 5.809, "beta": 115.37}, "sites": [["Co", "2a", 0.219, 0, 0.4731], ["Co", "2a", 0.2378, 0.5017, 0.9537], ["As", "2a", 0.1604, 0.8748, 0.0702], ["As", "2a", 0.3424, 0.375, 0.3853], ["P", "2a", 0.1565, 0.64, 0.574], ["P", "2a", 0.3472, 0.1366, 0.879]]}}, "values": {"formation_energy_eV_per_atom": -0.383, "energy_above_hull_meV_per_atom": 30, "cohesive_energy_eV_per_atom": 4.04, "band_gap_eV": 0.38, "gap_is_direct": true, "least_direct_gap_eV": 0.38, "density_g_per_cm3": 6.46, "volume_Å3_per_atom": 14.11, "magnetic_order": "none", "dimensions_of_bonding": 3, "is_polar": true, "nearest_neighbours_Å": {"Co–P": 2.18, "Co–As": 2.31, "As–P": 2.35}, "neighbours": {"Co1": "3 P (1 at 2.19, 1 at 2.21 and 1 at 2.27 Å), 3 As (1 at 2.31, 1 at 2.37 and 1 at 2.39 Å) and 1 Co at 2.73 Å [CoP₃As₃ octahedron, angles 83 to 105°]", "Co2": "3 P (1 at 2.18 and 2 at 2.28 Å), 3 As (2 at 2.32 and 1 at 2.41 Å) and 1 Co at 2.73 Å [CoP₃As₃ octahedron, angles 77 to 105°]", "As1": "3 Co (1 at 2.31 and 2 at 2.32 Å) and 1 P at 2.35 Å", "As2": "1 P at 2.35 Å and 3 Co (1 at 2.37, 1 at 2.39 and 1 at 2.41 Å)", "P1": "3 Co (1 at 2.18, 1 at 2.19 and 1 at 2.21 Å) and 1 As at 2.35 Å", "P2": "3 Co (1 at 2.27 and 2 at 2.28 Å) and 1 As at 2.35 Å"}, "lowest_mixture_of_other_formulas": [{"formula": "CoAs3", "space_group": "Im-3", "share_of_atoms": 0.444, "formation_energy_eV_per_atom": -0.285, "structure_is_from": "the Materials Project"}, {"formula": "CoP2", "space_group": "P2_1/c", "share_of_atoms": 0.333, "formation_energy_eV_per_atom": -0.519, "structure_is_from": "the Materials Project"}, {"formula": "CoP", "space_group": "Pnma", "share_of_atoms": 0.222, "formation_energy_eV_per_atom": -0.505, "structure_is_from": "the Materials Project"}], "energy_above_that_mixture_meV_per_atom": 29}, "notes_on_the_results": {"notes": ["With a gap as narrow as this crystal's, r²SCAN can put the wrong valley lowest, as it does in Ge.", "Through its 3 P, each Co shares corners with 6 Co (Co–P–Co 77 to 127°). That count leaves out As.", "The formation energy is relative to ferromagnetic fcc Co (lower in r²SCAN than its usual form), black As (not its usual form) and black P (measured enthalpies usually start from red P or else from white P, which lies higher).", "The crystal lies 30 meV per atom above another structure of this formula, one from Alexandria in space group P2_1/c. That structure has a formation energy of −0.413 eV per atom and 14.1 Å³ per atom, and is listed with 12 atoms in its primitive cell. On its own mesh of k-points, that structure's gap is 0.7 eV in r²SCAN (a full calculation, which looks between those k-points, may find it up to 1 eV narrower, or closed).", "No moments survive from a start with parallel spins.", "The band gap is direct, at the zone-boundary point k = (0.5, 0, 0). Here k is in the reciprocal axes of the conventional cell.", "In r²SCAN, a gap as narrow as this crystal's is often half the real one, or less."]}, "run_times": {"relaxation_and_ground_state": ["The learned potential PET-OMat, first guess at the structure, which DFT may not use (12 atoms): 12 s on 4 vCPUs (Intel Xeon).", "r²SCAN single point, 3 runs (12 atoms): from 27 s (56 k-points, spin-polarised) to 42 s (256 k-points) on 4 vCPUs (AMD EPYC), summing to 96 s.", "r²SCAN relaxation (12 atoms, 5×5×5 k-mesh, 7 steps): 18 s on 16 vCPUs (Intel Xeon).", "r²SCAN single point with band energies (12 atoms, 150 k-points, bands at 226 k-points): 20 s on 16 vCPUs (AMD EPYC).", "r²SCAN single point with band energies, 2 runs (12 atoms, 150 k-points): 23 s (bands at 10 k-points) and 29 s (bands at 30 k-points) on 4 vCPUs (AMD EPYC).", "Together these used 21 vCPU-minutes."]}}